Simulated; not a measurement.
{"formula": "MgCd4Te5", "space_group": "R3m", "property": "point defect", "of": {"defect": "Te vacancy", "site": ["Te", "3a", 0, 0, 0.5499]}, "method": {"name": "HSE06 supercell at one k-point, with the atoms held where r²SCAN+rVV10 left them after a search in PBEsol, and corrected for its size", "program": "VASP 6.6.1, with our DFT code for the band gap and the permittivities, and pydefect 0.10.1 for the correction", "known_error": "Seven anion vacancies' levels were 0.5 eV from measured ones on average."}, "notes": ["Only the nearest neighbours are listed, so longer bonds may be left out.", "The remaining notes are on the crystal's structure and ground state.", "The gap in r²SCAN+rVV10 is typically 20 to 30% too narrow, by our tests.", "With spin–orbit coupling a gap in r²SCAN+rVV10 is usually too narrow, so it needn't be nearer the real one than the gap without."], "caution": "Some of these results are doubtful; see the notes after them.", "structure": {"cell": {"a": 4.601, "c": 56.287}, "sites": [["Mg", "3a", 0, 0, 0], ["Cd", "3a", 0, 0, 0.1998], ["Cd", "3a", 0, 0, 0.3991], ["Cd", "3a", 0, 0, 0.6001], ["Cd", "3a", 0, 0, 0.7995], ["Te", "3a", 0, 0, 0.1496], ["Te", "3a", 0, 0, 0.3488], ["Te", "3a", 0, 0, 0.5499], ["Te", "3a", 0, 0, 0.7493], ["Te", "3a", 0, 0, 0.9504]], "relaxed_in": "r²SCAN+rVV10", "starting_structure": "a calculated one from the Alexandria database"}, "values": {"host_band_gap_eV": 1.78, "stable_charges": [2, 0, -2], "transition_levels": [{"charges": "+2/0", "above_valence_band_eV": 1.04, "below_conduction_band_eV": 0.74}, {"charges": "0/-2", "above_valence_band_eV": 1.73, "below_conduction_band_eV": 0.05}]}, "ground_state": {"method": "r²SCAN+rVV10", "program": "our DFT code", "energy_above_hull_meV_per_atom": 1, "magnetic_order": "none"}, "notes_on_the_results": {"notes": ["Charges from +2 to −2 were calculated, in a supercell of 70 atoms whose images lie 12.2 Å apart. There, at one mean-value k-point, away from Γ, VASP relaxed 15 defect structures with PBEsol, and then, with r²SCAN+rVV10, the best at each charge that the defect held. A relaxation stops, often at its first step in the second functional, once it is predicted to gain under 4 meV more in the first or 8 meV in the second, and that gain is counted. One that runs out of steps may have up to 50 meV left. The size correction (after Kumagai and Oba) uses a static permittivity of 9.6 to 9.8 by axis. Of three sites it is on the one that is lowest at a charge of +2, by 0.03 and 0.47 eV in PBEsol. Its other charges were started only there, and on another site its levels may differ. Of the five sites that Te has, only three were calculated.", "VASP then ran HSE06 on six of the defect's structures and on the perfect cell, with the atoms held. Those are the states that were stable in r²SCAN or might become so, and the hybrid hasn't tested any other charge. The valence-band top is the perfect cell's highest level, moved by r²SCAN's step from its k-point to the true top, and the gap of 1.8 eV is HSE06's by our DFT code. These values leave out spin–orbit coupling, which narrows the ground state's gap by 0.26 eV.", "As the Fermi level rises through the gap, the defect's charge goes from +2 to 0, then −2. (+2/0) lies 1.04 eV above the valence-band top and 0.74 eV below the conduction-band bottom. It takes more than one electron at once (negative U), and there the charge +1 lies 0.49 eV higher. (0/−2) lies 1.73 eV above the valence-band top and 0.05 eV below the conduction-band bottom. It takes more than one electron at once (negative U), and there the charge −1 lies 0.14 eV higher.", "Counting from the valence-band top, the study from r²SCAN+rVV10's energies, in the same gap, has (+2/0) at 0.76 eV; (0/−2) at 1.57 eV.", "At a charge of +2, its 4 nearest Cd (at first 2.82 Å away) move about 0.75 Å outwards. At a charge of 0, its 4 nearest Cd (at first 2.82 Å away) move by up to 0.7 Å outwards and 0.8 Å inwards. At a charge of −2, one Cd atom nearby moves 1.0 Å towards the site, and then has 1 Cd at 2.77 Å and 3 Te at 2.97 to 3.22 Å, while 3 other Cd atoms move 0.8 to 1.0 Å towards the site.", "That near the conduction-band bottom, and at so high a charge, (0/−2) may not lie in the gap at all, given the error of the correction for the cell's size."]}, "run_times": {"this_property": ["Our DFT code, r²SCAN single point, 2 runs (10 atoms): 10 s (25 k-points) and 19 s (128 k-points) on 4 vCPUs (AMD EPYC).", "Our DFT code, r²SCAN single point with band energies, 3 runs (10 atoms): from 15 s (25 k-points, bands at 7 k-points) to 30 s (64 k-points, bands at 4 k-points) on 4 vCPUs, summing to 71 s.", "Our DFT code, HSE06 single point (10 atoms, 49 k-points): 62 s on 16 vCPUs (AMD EPYC).", "Our DFT code, r²SCAN DFPT Γ-point phonons, permittivity and Born charges with their ground state (10 atoms, 100 k-points, further k-points of its own for the field's response): 2.1 min on 16 vCPUs (AMD EPYC).", "pydefect, finite-size charge corrections, 27 runs: 2 to 4 s each on 4 vCPUs, summing to 62 s.", "Its runs, timed or not, include those on the perfect crystal, and the semilocal search for the defect's structures."]}}